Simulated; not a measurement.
{"formula": "CrP3O9", "space_group": "C2/c", "property": "Bader charges", "method": {"name": "r²SCAN+U (U = 1 eV on Cr), with Bader's analysis of the density", "program": "our DFT code", "known_error": "In our tests on over 100 crystals, our DFT code's and VASP's mean charges of an element differed by 0.01 e in the median, and by about 0.3 e at most, in perchlorates, where our DFT code's match a calculation with all the electrons."}, "notes": ["Sites are numbered by element in the order of the structure's list, and are given only where an element's atoms differ by 0.05 e or more.", "A Bader charge is not an oxidation state: in a salt it's usually smaller, and in an alloy it also counts how the atoms share the space.", "Our own script averages the atoms' charges, and gives any maximum of the density on a bond between two like atoms of a non-metal or metalloid to those atoms.", "The remaining notes are on the crystal's structure and ground state.", "In our tests on oxides, the gap in r²SCAN with a U missed measured ones by 0.5 eV on average, and was about as often too wide as too narrow.", "r²SCAN+U can choose the wrong magnetic order, or give one to a crystal that really has none."], "structure": {"cell": {"a": 13.074, "b": 6.457, "c": 9.355, "beta": 126.18}, "sites": [["Cr", "4c", 0.25, 0.25, 0], ["P", "4e", 0, 0.4553, 0.25], ["P", "8f", 0.1145, 0.0952, 0.1791], ["O", "4a", 0, 0, 0], ["O", "8f", 0.0571, 0.311, 0.1775], ["O", "8f", 0.1025, 0.4271, 0.9074], ["O", "8f", 0.1403, 0.0288, 0.8314], ["O", "8f", 0.2236, 0.1321, 0.1709]], "relaxed_in": "r²SCAN+U (U = 1 eV on Cr)", "starting_structure": "a calculated one from the Materials Project"}, "values": {"mean_charges_e": {"Cr": 2.05, "P": 3.92, "O": -1.54}, "charges_of_unlike_sites_e": {"O1": -1.63, "O2": -1.61, "O3": -1.49, "O4": -1.5, "O5": -1.49}, "mean_basin_volumes_Å3": {"Cr": 7.5, "P": 2.8, "O": 15.6}}, "ground_state": {"method": "r²SCAN+U", "program": "our DFT code", "energy_above_hull_meV_per_atom": 11, "magnetic_order": "antiferromagnetic"}, "notes_on_the_results": {"notes": ["The basins leave out 2% of the cell, where the density is under 0.001 electrons per bohr³.", "The remaining notes are on the crystal's structure and ground state.", "The crystal lies 11 meV per atom above another structure of this formula, a measured one (COD 2106239) in space group P2_1/c."]}, "run_times": {"this_property": ["Our DFT code, r²SCAN+U single point with Bader charges (52 atoms, 60 k-points, spin-polarised): 68 s on 16 vCPUs (AMD EPYC)."]}}